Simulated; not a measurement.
{"formula": "SiC", "space_group": "P3m1", "property": "band gap under pressure", "method": {"name": "r²SCAN, from cells of slightly less and more volume with the shape and atoms relaxed, at 0 K", "program": "our DFT code", "known_error": "In our tests of r²SCAN on nine mostly stiff crystals without moments, the gap's dE/d ln V was on average 1.0 eV from the measured one and its dE/dP 7 meV per GPa, though a soft crystal's error per GPa can be many times that."}, "notes": ["The remaining notes are on the crystal's structure and ground state.", "The gap in r²SCAN is typically 20 to 30% too narrow, by our tests."], "caution": "Some of these results are doubtful; see the notes after them.", "values": {"gap_slope_with_pressure_meV_per_GPa": 0.5, "gap_slope_with_log_volume_eV": -0.11, "least_direct_gap_slope_with_log_volume_eV": -0.36, "hydrostatic_bulk_modulus_GPa": 228}, "measured": ["Measured on SiC (phase not stated): bulk modulus 230.2 GPa (Birch-Murnaghan fit to 68.4 GPa with K0' = 4, diamond anvil cell compression).", "Measured on SiC (phase not stated): bulk modulus 221 GPa.", "Measured on SiC (β (3C), F-43m): bulk modulus 211 GPa (298 K, from elastic constants).", "Measured on SiC (3C, F-43m): pressure slope of the gap -3.4 meV/GPa (reanalysed experimental data, absorption edge).", "Measured on SiC (3C, F-43m): pressure slope of the gap -4 meV/GPa (indirect gap, initial slope at zero pressure, corrected for TO(X) phonon shift, optical absorption).", "Measured on SiC (3C, F-43m): pressure slope of the gap -3.4 meV/GPa (indirect gap, linear coefficient, optical absorption)."], "structure": {"cell": {"a": 3.078, "c": 67.986}, "sites": [["Si", "1a", 0, 0, 0], ["Si", "1a", 0, 0, 0.0741], ["Si", "1a", 0, 0, 0.1482], ["Si", "1a", 0, 0, 0.2963], ["Si", "1a", 0, 0, 0.3704], ["Si", "1a", 0, 0, 0.5185], ["Si", "1a", 0, 0, 0.5926], ["Si", "1a", 0, 0, 0.7408], ["Si", "1a", 0, 0, 0.8519], ["Si", "1b", "1/3", "2/3", 0.0371], ["Si", "1b", "1/3", "2/3", 0.1852], ["Si", "1b", "1/3", "2/3", 0.2593], ["Si", "1b", "1/3", "2/3", 0.4074], ["Si", "1b", "1/3", "2/3", 0.4815], ["Si", "1b", "1/3", "2/3", 0.6296], ["Si", "1b", "1/3", "2/3", 0.7037], ["Si", "1b", "1/3", "2/3", 0.7778], ["Si", "1b", "1/3", "2/3", 0.926], ["Si", "1c", "2/3", "1/3", 0.1111], ["Si", "1c", "2/3", "1/3", 0.2222], ["Si", "1c", "2/3", "1/3", 0.3333], ["Si", "1c", "2/3", "1/3", 0.4445], ["Si", "1c", "2/3", "1/3", 0.5556], ["Si", "1c", "2/3", "1/3", 0.6667], ["Si", "1c", "2/3", "1/3", 0.8148], ["Si", "1c", "2/3", "1/3", 0.8889], ["Si", "1c", "2/3", "1/3", 0.963], ["C", "1a", 0, 0, 0.0278], ["C", "1a", 0, 0, 0.1019], ["C", "1a", 0, 0, 0.176], ["C", "1a", 0, 0, 0.3241], ["C", "1a", 0, 0, 0.3982], ["C", "1a", 0, 0, 0.5463], ["C", "1a", 0, 0, 0.6204], ["C", "1a", 0, 0, 0.7686], ["C", "1a", 0, 0, 0.8797], ["C", "1b", "1/3", "2/3", 0.0649], ["C", "1b", "1/3", "2/3", 0.213], ["C", "1b", "1/3", "2/3", 0.2871], ["C", "1b", "1/3", "2/3", 0.4352], ["C", "1b", "1/3", "2/3", 0.5093], ["C", "1b", "1/3", "2/3", 0.6574], ["C", "1b", "1/3", "2/3", 0.7315], ["C", "1b", "1/3", "2/3", 0.8056], ["C", "1b", "1/3", "2/3", 0.9538], ["C", "1c", "2/3", "1/3", 0.139], ["C", "1c", "2/3", "1/3", 0.2501], ["C", "1c", "2/3", "1/3", 0.3612], ["C", "1c", "2/3", "1/3", 0.4723], ["C", "1c", "2/3", "1/3", 0.5834], ["C", "1c", "2/3", "1/3", 0.6945], ["C", "1c", "2/3", "1/3", 0.8426], ["C", "1c", "2/3", "1/3", 0.9167], ["C", "1c", "2/3", "1/3", 0.9908]], "relaxed_in": "r²SCAN", "starting_structure": "a calculated one from the Materials Project"}, "ground_state": {"method": "r²SCAN", "program": "our DFT code", "energy_above_hull_meV_per_atom": 0, "band_gap_eV": 2.33, "magnetic_order": "none"}, "notes_on_the_results": {"notes": ["With 2% less and more volume (steps of 0.02 in ln V), and the shape and atoms relaxed, the pressure changes by +4.73 and −4.38 GPa, which is a bulk modulus of 228 GPa. Each 1% of volume changes a by 0.33% and c by 0.33%.", "The r²SCAN gap changes by +2 meV when squeezed and by −3 meV when stretched, so dE/d ln V is −0.11 eV and dE/dP is 0.5 meV per GPa.", "The least direct gap changes by +7 meV when squeezed and by −8 meV when stretched, so its dE/d ln V is −0.36 eV and its dE/dP is 1.6 meV per GPa.", "A slope of under 1 eV in the volume is within the method's error, so even its sign is unsure.", "The remaining notes are on the crystal's structure and ground state.", "Another structure of this formula is level with the crystal within the error of its estimate. The estimate rests on a stored DFT result in VASP's r²SCAN, shifted by a fit to the scale of our DFT code's r²SCAN. Only the shift depends on a structure that a learned potential relaxed."]}, "run_times": {"this_property": ["Our DFT code, r²SCAN relaxation in a fixed cell, 5 runs (54 atoms, 144 k-points): from 40 s (4 steps) to 50 s (3 steps) on 16 vCPUs (AMD EPYC), summing to 3.8 min.", "Our DFT code, r²SCAN single point with band energies, 3 runs (54 atoms, 64 k-points, bands at 23 k-points): 20 to 29 s each on 16 vCPUs (AMD EPYC), summing to 73 s.", "Together these used 79 vCPU-minutes."]}}